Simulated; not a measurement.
{"formula": "Cs2UCd2As4", "space_group": "C2/m", "property": "electric field gradients and quadrupole couplings", "method": {"name": "r²SCAN+rVV10", "program": "dft", "known_error": "In our tests on 74 crystals, none a known magnet or with a U, 83 quadrupole couplings lay typically 10% from the measured ones, but small ones can be far off, and in four salts with nearly degenerate d orbitals Fe's Mössbauer splittings were mostly 1.6 to 3 times too large."}, "notes": ["The gradients are for atoms at rest. Vzz is the tensor's principal value of largest size. A coupling is the size of eQVzz/h, for the isotope's tabulated quadrupole moment Q (Stone, IAEA, INDC(NDS)-0833, 2021). A site's number counts its element's sites in the structure's order.", "Spin–orbit coupling is left out, which can move the gradients at and beside U. In our tests it moved some heavy elements' by next to nothing, and Bi's in Bi₂Se₃ by over half.", "The gradients are those of the magnetic state, whose order, uneven filling of the orbitals or slight distortion can give a site a gradient or an asymmetry that the structure's symmetry forbids. Where it makes a site's atoms differ, the largest is given. An NQR line leaves out the hyperfine field of that order, which would split it.", "The remaining notes are on the crystal's structure and ground state.", "A partly filled 5f shell has several states in r²SCAN, and a calculation can end in one that is up to 0.1 eV per atom above the lowest, with another gap and another ranking of the magnetic orders.", "The ground state's moments on uranium are the spins alone, without the orbital moments that spin–orbit coupling brings. The real moments on uranium, and their order, may be quite different, or they may vanish.", "The ground state's band edges weren't searched for again with spin–orbit coupling, so its gap with that may be too wide. The ground state's two gaps alone don't show whether spin–orbit coupling has inverted the bands.", "With spin–orbit coupling a gap in r²SCAN+rVV10 is usually too narrow, unless the bands are inverted, so it needn't be nearer the real one than the gap without.", "r²SCAN+rVV10 can choose the wrong magnetic order, or give one to a crystal that really has none."], "caution": "The crystal's structure or ground state is in some doubt; see the notes after the results.", "values": {"sites": {"Cs": {"Vzz_1e21_V_per_m2": -7.46, "asymmetry": 0.2, "isotope": "133Cs", "quadrupole_coupling_size_MHz": 0.619, "highest_NQR_line_MHz": 0.132}, "U": {"Vzz_1e21_V_per_m2": null}, "Cd": {"Vzz_1e21_V_per_m2": 4.12, "asymmetry": 0.54}, "As1": {"Vzz_1e21_V_per_m2": -11.0, "asymmetry": 0.47, "Vzz_axis": "at 70° to its shortest bond (to Cd)", "isotope": "75As", "quadrupole_coupling_size_MHz": 82.8, "highest_NQR_line_MHz": 42.9}, "As2": {"Vzz_1e21_V_per_m2": 11.1, "asymmetry": 0.61, "Vzz_axis": "at 20° to its shortest bond (to Cd)", "isotope": "75As", "quadrupole_coupling_size_MHz": 83.3, "highest_NQR_line_MHz": 44.2}}}, "structure": {"cell": {"a": 15.449, "b": 4.326, "c": 8.472, "beta": 107.1}, "sites": [["Cs", "4i", 0.1343, 0, 0.5656], ["U", "2a", 0, 0, 0], ["Cd", "4i", 0.3251, 0, 0.0194], ["As", "4i", 0.1866, 0, 0.1715], ["As", "4i", 0.4953, 0, 0.209]], "relaxed_in": "r²SCAN+rVV10", "starting_structure": "a calculated one from the Alexandria database"}, "ground_state": {"method": "r²SCAN+rVV10", "program": "dft", "energy_above_hull_meV_per_atom": 72, "magnetic_order": "antiferromagnetic"}, "notes_on_the_results": {"notes": ["In 10²¹ V/m², Vzz comes out as +26.1 (asymmetry 0.41) at U. That isn't given as a value, since the f shell may be partly filled, and this calculation can't be relied on for which of its orbitals are filled.", "By Löwdin's projections, As1's p orbital along the axis of Vzz holds 1.34 electrons, and the two across it 1.35 each on average; As2's p orbital along the axis of Vzz holds 1.23 electrons, and the two across it 1.23 each on average. These counts move charge from anions to cations, so they compare only between sites with like neighbours, and to about 0.03 electron. In our tests an imbalance of under 0.2 electron followed the gradient poorly.", "The remaining notes are on the crystal's structure and ground state.", "In r²SCAN+rVV10, a gap as narrow as this crystal's is often half the real one, or less.", "Spin–orbit coupling takes the ground state's largest spin moment from 0.41 to 0.16 μB."]}, "run_times": {"this_property": ["r²SCAN+rVV10 single point with electric field gradients (18 atoms, 96 k-points, spin-polarised): 5.0 min on 16 vCPUs (Intel Xeon).", "r²SCAN+rVV10 single point (18 atoms, 96 k-points, spin-polarised): 4.5 min on 16 vCPUs (Intel Xeon).", "Together these used 2.5 vCPU-hours."]}}